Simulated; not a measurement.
{"formula": "Eu2VO4", "space_group": "I4/mmm", "property": "magnetic ground state among collinear orders", "method": {"name": "r²SCAN", "program": "dft", "known_error": "On oxides and halides that come out as metals without a U in our tests, it told rightly whether a magnet has a net moment or is an antiferromagnet in 25 of 44, and gave moments to 32 of 38 that have no magnetic order. Its competing phases and elements may have used any of our builds. Put on one zero, their energies agreed within 0.13 meV per atom in nine of ten, but about one magnetic run in fifty ended in another state."}, "notes": ["The moments are spins alone, and a site's is that within a sphere whose radius is about 0.4 of its atom's shortest bond.", "A label such as O1 counts that element's sites, in the structure's order.", "r²SCAN puts Eu's filled 4f levels too high, which narrows the gap of a compound of divalent Eu or closes it, and its volume can be 5% too small.", "Plain r²SCAN's moments in the antiferromagnetic metals that we tested were about right where the measured ones are large, but 1 to 2 μB too high where those are about 2 μB or less. Plain r²SCAN also gives moments, small or large, to many metals that have no magnetic order.", "Without a U, r²SCAN can turn an insulating oxide or halide with moments into a metal."], "caution": "Some of these results are doubtful; see the notes after them.", "structure": {"cell": {"a": 3.805, "c": 12.408}, "sites": [["Eu", "4e", 0, 0, 0.3562], ["V", "2a", 0, 0, 0], ["O", "4c", 0, 0.5, 0], ["O", "4e", 0, 0, 0.1656]], "relaxed_in": "r²SCAN", "starting_structure": "a measured one from the Crystallography Open Database"}, "values": {"magnetic_order": "antiferromagnetic", "kind_of_order_is_decided_in_this_method": false, "net_moment_μB_per_formula_unit": 0.0, "site_moments_μB": {"Eu": [6.47, -6.47], "V": [1.18, -1.18], "O1": [0.05, -0.05]}, "list_of_orders": [{"order": "parallel spins", "energy_meV_per_magnetic_atom": 0}, {"order": "the ground state's order (spins opposed in none of the V–V pairs at 3.81 Å, all at 6.76 Å, none of the Eu–V pairs at 3.23 Å and all at 4.42 Å)", "energy_meV_per_magnetic_atom": 1.6}, {"order": "Eu opposed to V (spins opposed in none of the V–V pairs at 3.81 Å, none at 6.76 Å, all of the Eu–V pairs at 3.23 Å and all at 4.42 Å)", "energy_meV_per_magnetic_atom": 8.1}, {"order": "spins opposed in all of the V–V pairs at 3.81 Å, half at 6.76 Å, half of the Eu–V pairs at 3.23 Å and none at 4.42 Å", "energy_meV_per_magnetic_atom": 26}]}, "ground_state": {"method": "r²SCAN", "program": "dft", "energy_above_hull_meV_per_atom": 0}, "notes_on_the_results": {"notes": ["By their coarse meshes of k-points, the list's energies can be several meV off.", "In r²SCAN+U the crystal comes out ferromagnetic instead.", "The magnetic order is undecided, since the lowest states are too close to rank with confidence. One of them has a net moment of 15.0 μB per formula unit, and the values are for another. V spins are parallel out to 5.38 Å, and opposed in all of the V–V pairs at 6.76 Å and in none at 7.61 Å. Eu spins are parallel out to 3.57 Å, and opposed in all of the Eu–Eu pairs at 3.77 Å and in none at 3.80 Å. The spins form (001) layers 1.8 to 2.6 Å apart, three up and three down. The pairs of V spins that O bridges at over 140° are V–O–V at 3.80 Å (180°), all parallel.", "This is the lowest state found from 15 collinear starts. The list's distances and energies, per Eu or V atom, are from rougher runs with fewer k-points, on the structure relaxed from parallel spins. With the two compared states relaxed and with the full k-points, this state lies 1.3 meV per Eu or V atom below parallel spins. The list leaves out further states, from +14.3 up.", "The V ions lie on a symmetry axis and, by a rough count from the net moment, may have their d level partly filled. Uniform strains that split it led to no clearly lower state, but no run started from a Jahn–Teller distortion that alternates from ion to ion. So r²SCAN could have missed a gap that needs such a distortion, or an order of the orbitals or charges."]}}